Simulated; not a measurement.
{"formula": "MgTe", "space_group": "P6_3mc", "property": "core-level shift in X-ray photoemission", "of": {"line": "Mg 2p", "reference": "magnesium, in space group 194"}, "method": {"name": "r²SCAN without spin–orbit coupling, with a core electron taken out of one atom in a supercell of 72 atoms, and the valence electrons relaxed (ΔSCF). Our own script subtracts the reference crystal's result", "program": "VASP 6.6.1, with our DFT code and pydefect 0.10.1 for a charged supercell's images", "known_error": "In our tests on 31 lines of mostly covalent crystals with a gap and no oxygen or halogen, it missed the measured shifts by 0.3 eV on average, usually too high, and by about 0.9 in diamond, AlN and ZnS, while in ionic oxides most shifts were about 1 eV too high."}, "notes": ["The hole leaves the supercell charged. The screening part includes a correction of +0.31 eV for its periodic images, with the electrons' permittivity of 4.9 to 5.0 that our DFT code gives in r²SCAN.", "Counted from the valence band's top, as the known error's measurements of such crystals are too, a shift tells as much of that top as of the atom's charge. Counted from the Fermi level, as most spectra are, the line would lie higher by up to that top's real distance from the conduction band. The top is r²SCAN's, whose error differs between kinds of state, so a small shift between two crystals with unlike tops may be the functional's.", "If the valence band's top is mainly of the p states of Te, spin–orbit coupling would raise it, and the shift with it, by tenths of an eV.", "A positive shift is a higher binding energy than the reference's. The initial-state part is from the level's depth in the ground state, and the screening part is positive where the hole is screened less well than in the reference. Satellites, vibrations and surfaces are left out.", "The level's depth is from the crystal's own cell, and the screening part from two runs of the supercell with the same settings, with the hole and without. There the hole's atom is a species of its own, and the others may have softer PAW files.", "The reference was calculated at its measured structure.", "The remaining notes are on the crystal's structure and ground state.", "The gap in r²SCAN+rVV10 is typically 20 to 30% too narrow, by our tests.", "With spin–orbit coupling a gap in r²SCAN+rVV10 is usually too narrow, so it needn't be nearer the real one than the gap without."], "values": {"binding_energy_from_the_valence_band_top_eV": 49.61, "binding_energy_shift_eV": 0.11, "initial_state_part_eV": -1.0, "screening_part_eV": 1.11, "counted_from": "the valence band's top", "reference_counted_from": "the Fermi level"}, "structure": {"cell": {"a": 4.56, "c": 7.424}, "sites": [["Mg", "2b", "1/3", "2/3", 0], ["Te", "2b", "1/3", "2/3", 0.3762]], "relaxed_in": "r²SCAN+rVV10", "starting_structure": "a measured one from the Crystallography Open Database"}, "ground_state": {"method": "r²SCAN+rVV10", "program": "our DFT code", "energy_above_hull_meV_per_atom": 0, "magnetic_order": "none"}, "run_times": {"this_property": ["Our DFT code, r²SCAN DFPT permittivity and Born charges with their ground state (4 atoms, 75 k-points, 320-point k-mesh for the density and further k-points of its own for the field's response): 26 s on 4 vCPUs (AMD EPYC).", "pydefect, image-charge correction: 3 s on 4 vCPUs (Intel Xeon).", "Its runs, timed or not, include those on its reference."]}}